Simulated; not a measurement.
{"formula": "Zn3SeS2", "space_group": "Cc", "property": "point defect", "of": {"defect": "Al on Zn's site", "site": ["Zn", "4a", 0, 0.0828, 0]}, "method": {"name": "r²SCAN supercell at one k-point, searched from several starting structures in PBEsol, corrected for its size, and set against HSE06's band edges", "program": "VASP 6.6.1, with our DFT code for the band edges and the permittivity, and pydefect 0.10.1 for the correction", "known_error": "Twenty donors' levels were 0.15 eV from measured ones on average, but the seven deeper than 0.1 eV were 0.4 off and the worst 1.4; formation energies were 0.5 eV off for Schottky and Frenkel pairs, nearly all in halides, and a like calculation of neutral oxygen vacancies was 0.8 eV off."}, "notes": ["Charges from +1 to −1 were calculated, in a supercell of 48 atoms whose images lie 10.3 Å apart. There, at one mean-value k-point, away from Γ, VASP relaxed 14 defect structures with PBEsol, and then, with r²SCAN, the best at each charge that the defect held. A relaxation stops, often at its first step in the second functional, once it is predicted to gain under 4 meV more in the first or 8 meV in the second, and that gain is counted. One that runs out of steps may have up to 50 meV left. The size correction (after Kumagai and Oba) uses a static permittivity of 8.9. Of three sites it is on the one that is lowest at a charge of +1, by 0.00 and 0.00 eV in PBEsol. Its other charges were started only there, and on another site its levels may differ.", "The remaining notes are on the crystal's structure and ground state.", "The gap in r²SCAN is typically 20 to 30% too narrow, by our tests."], "caution": "Some of these results are doubtful; see the notes after them.", "structure": {"cell": {"a": 6.712, "b": 11.63, "c": 6.71, "beta": 109.46}, "sites": [["Zn", "4a", 0, 0.0828, 0], ["Zn", "4a", 0.0152, 0.2437, 0.5009], ["Zn", "4a", 0.0183, 0.4102, 0.0132], ["Se", "4a", 0.386, 0.0848, 0.1288], ["S", "4a", 0.3857, 0.2524, 0.6301], ["S", "4a", 0.3865, 0.417, 0.1297]], "relaxed_in": "r²SCAN", "starting_structure": "a calculated one from the Alexandria database"}, "values": {"host_band_gap_eV": 2.98, "stable_charges": [1, 0], "transition_levels": [{"charges": "+1/0", "above_valence_band_eV": 2.95, "below_conduction_band_eV": 0.03, "kind": "shallow donor"}], "formation_energy_with_fermi_level_at_valence_band_top_eV": {"+1": -1.7, "0": 1.25, "-1": 4.8}, "formation_energy_with_fermi_level_in_mid_gap_eV": -0.21, "growth_for_these_energies": {"favours_the_defect": "most", "chemical_potentials_from_elements_at_0_K_eV": {"Al": -0.28, "Zn": 0.0}, "in_equilibrium_with": ["the phases into which the crystal would decompose, in its place", "elemental Zn", "solid ZnS from the Materials Project", "solid ZnAl₂S₄ from the Materials Project"]}}, "ground_state": {"method": "r²SCAN", "program": "our DFT code", "energy_above_hull_meV_per_atom": 6, "magnetic_order": "none"}, "notes_on_the_results": {"notes": ["Aligned by the mean electrostatic potential, HSE06's valence-band top lies 0.40 eV below r²SCAN's, and its conduction-band bottom 0.21 eV above r²SCAN's, whose gap is 2.37 eV with the supercell's settings. Unless it is said below, a deep level stays put while those edges move, so its depth changes by that edge's shift.", "The level (+1/0) is shallow: no deeper state of its electron was found by a search that began in PBEsol, and a hydrogen-like model with a calculated band mass of 0.18 free-electron masses binds it by roughly 0.031 eV. No negative state was found to be stable in the gap (though the crossing (+1/−1) lies only 0.26 eV inside the conduction band).", "At a charge of +1, it has 3 S at 2.28 Å and 1 Se at 2.38 Å, where Zn had 3 S at 2.34 Å and 1 Se at 2.44 Å.", "At a charge of −1 it or the atoms near it can rearrange, but the best such structure that was found misses being stable by 0.56 eV where it comes nearest: it has 2 S at 2.25 to 2.33 Å, 1 Zn at 2.40 Å and 1 Se at 2.46 Å, where Zn had 3 S at 2.34 Å and 1 Se at 2.44 Å (of which 1 S is now 3.34 Å away), and lies 1.1 Å off the site, and one Zn atom has moved 0.7 Å off its site.", "These energies put the crystal 6 meV per atom above its competing phases of other formulas, which is within the functional's error, so it is taken as level with them, which narrows the chemical potentials' range or fixes them.", "With the Fermi level less than 1.70 eV above the valence-band top its energy is below zero, so it would form until it had pushed the Fermi level back.", "Only the nearest neighbours are listed, so longer bonds may be left out. HSE06 often makes so wide a gap too narrow, by a few tenths of an eV or, in the widest, by over 2 eV, so levels may lie further from one edge or both than is given, and one just inside the true gap may be missed. The edges' error also passes into the formation energies of charged states, and of those with a shallow or localised carrier."]}, "run_times": {"this_property": ["Our DFT code, r²SCAN single point (12 atoms, 36 k-points): 7 s on 4 vCPUs (Intel Xeon 6975P-C).", "Our DFT code, HSE06 single point with band energies (12 atoms, 36 k-points, bands at 1 k-point): 80 s on 16 vCPUs (AMD EPYC).", "Our DFT code, r²SCAN single point with band energies (12 atoms, 100 k-points, bands at 4 k-points): 27 s on 4 vCPUs (AMD EPYC).", "Our DFT code, r²SCAN DFPT Γ-point phonons, permittivity and Born charges with their ground state (12 atoms, 4×4×4 k-mesh, further k-points of its own for the field's response): 79 s on 16 vCPUs (AMD EPYC).", "pydefect, finite-size charge corrections, 13 runs: 2 s each on 4 vCPUs, summing to 26 s.", "Its runs, timed or not, include those on the perfect crystal, and any on an element, but not those behind its hull of competing phases."]}}